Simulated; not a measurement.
{"formula": "Y3Ga3Ge2", "space_group": "Cmcm", "property": "optical response and colour of a metal", "method": {"name": "r²SCAN", "program": "dft", "known_error": "In our tests on 21 metals, its reflectance near 633 nm missed the measured one by 4 percentage points in the median, but by 19 to 28 in copper, TiN and AuAl₂, and in an earlier test by 38 in VN."}, "notes": ["The spectrum is that of independent particles, without local fields or spin–orbit coupling. The free electrons' damping isn't calculated, but taken as 0.1 eV. The transitions between bands are smeared by 0.1 eV, and their lifetimes, which would smooth peaks and dips, are left out.", "A reflectance is a flat surface's at normal incidence, and the colour is that of its mirror reflection in daylight. They and ε are means over polarisations. The film is free-standing and has that mean ε, and the sunlight is AM1.5G. The sphere is far smaller than the wavelength, and a value for a range is a mean over photon energy.", "The lowest plasmon is taken as the first energy at which ε₁ rises through zero with an ε₂ under 2, or under 5 if that zero is sharp. The strongest peak of energy loss can lie far higher. Over 8 eV ε₁ often grazes zero, so the plasmon can be many eV wide, and another zero could have counted. Its energy hasn't been tested against measurement."], "structure": {"cell": {"a": 4.057, "b": 11.017, "c": 15.405}, "sites": [["Y", "4c", 0, 0.0742, 0.25], ["Y", "8f", 0, 0.3585, 0.0917], ["Ga", "4c", 0, 0.811, 0.25], ["Ga", "8f", 0, 0.0641, 0.0608], ["Ge", "8f", 0, 0.3411, 0.6196]], "relaxed_in": "r²SCAN", "starting_structure": "a calculated one from the Alexandria database"}, "values": {"unscreened_plasma_energy_of_free_electrons_eV": 3.0, "least_unscreened_plasma_energy_over_polarisations_eV": 2.92, "polarisation_of_plasmon_and_onset": "none, as they are those of the mean ε", "lowest_plasmon_eV": 14.63, "interband_onset_eV": null, "reflectance_percent": {"450 nm": 49, "550 nm": 50, "633 nm": 51, "650 nm": 50}, "permittivity_at_633_nm": {"ε1": 4.9, "ε2": 21}, "interband_ε2": {"0.5 eV": 47, "0.75 eV": 39, "1 eV": 33, "1.25 eV": 22, "1.5 eV": 21, "2 eV": 21, "3 eV": 17, "5 eV": 9.5}, "colour_CIELAB": {"L*": 76, "a*": 1, "b*": 1, "C*": 1}, "sunlight_absorbed_by_an_opaque_piece_percent": 46, "daylight_through_a_10_nm_film_percent": 23, "width_of_hyperbolic_range_eV": 0.0, "absorption_of_a_small_sphere_in_water_um2_per_um3": {"400 to 700 nm": 13, "700 to 1350 nm": 5.7}, "mean_interband_ε2_from_800_to_2500_nm": 31}, "ground_state": {"method": "r²SCAN", "program": "dft", "energy_above_hull_meV_per_atom": 70, "magnetic_order": "none"}, "notes_on_the_results": {"notes": ["The free electrons' plasma energy is 3.00 eV (2.9 along a, 3.1 along b and 3.0 along c). The mean ε₁ first rises through zero at 0.64 eV, but with an ε₂ of 43 that is too damped to count as a plasmon. The lowest zero that is sharp, or has little loss, is the plasmon at 14.63 eV.", "The mean ε₂ of the transitions between bands is already over 1 at 0.3 eV, the lowest energy that is looked at, so no onset is given. A clear window, in which it stays under 1 just above the plasmon, is looked for only where the plasmon lies under 5 eV.", "At 633 nm, depending on the polarisation, it reflects 49% along a, 49% along b and 55% along c, a contrast of 6 points.", "The absorption of a small sphere of it in water has no strong, clear peak between 0.5 and 5 eV, but rises to 57 μm² per μm³ by 5 eV. The sphere's plasmon needs ε₁ near −3.5 and a small ε₂.", "From 2.60 eV to 3.40 eV, ε₁ is negative for one polarisation and positive for another, and that is the widest of several such stretches. But to count as hyperbolic it has to be larger in size than ε₂ in both, and no such range is 0.05 eV wide. Within that stretch it comes nearest at 3.11 eV, where ε is 2.1 + 17i along a, 0.34 + 17i along b and −2.0 + 16i along c."]}, "run_times": {"this_property": ["r²SCAN single point with independent-particle optics (16 atoms, 192 k-points, 230 bands, k·p interpolation between the k-points): 67 s on 16 vCPUs (AMD EPYC)."]}}